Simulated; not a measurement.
{"formula": "GdCrVO6", "space_group": "Cc", "property": "electric field gradients and quadrupole couplings", "method": {"name": "r²SCAN+U (U = 1 eV on Cr and 1 eV on V)", "program": "dft", "known_error": "In our tests on 74 crystals, none a known magnet or with a U, 83 quadrupole couplings lay typically 10% from the measured ones, but small ones can be far off, and in four salts with nearly degenerate d orbitals Fe's Mössbauer splittings were mostly 1.6 to 3 times too large."}, "notes": ["The gradients are for atoms at rest. Vzz is the tensor's principal value of largest size. A coupling is the size of eQVzz/h, for the isotope's tabulated quadrupole moment Q (Stone, IAEA, INDC(NDS)-0833, 2021). A site's number counts its element's sites in the structure's order.", "Spin–orbit coupling is left out, which can move the gradients at and beside Gd. In our tests it moved some heavy elements' by next to nothing, and Bi's in Bi₂Se₃ by over half.", "The gradient at Gd is less sure than the known error says: in our tests on three metals, Gd's was 0.4 to 1.6 times the measured one.", "The gradients are those of the magnetic state, whose order, uneven filling of the orbitals or slight distortion can give a site a gradient or an asymmetry that the structure's symmetry forbids. Where it makes a site's atoms differ, the largest is given. An NQR line leaves out the hyperfine field of that order, which would split it.", "The remaining notes are on the crystal's structure and ground state.", "In our tests on oxides, the gap in r²SCAN with a U missed measured ones by 0.5 eV on average, and was about as often too wide as too narrow.", "r²SCAN+U can choose the wrong magnetic order, or give one to a crystal that really has none.", "With a U, an order of the d orbitals can distort a crystal far more than it really does."], "caution": "Some of these results are doubtful; see the notes after them.", "values": {"sites": {"Gd": {"Vzz_1e21_V_per_m2": -8.02, "asymmetry": 0.96, "isotope": "155Gd", "quadrupole_coupling_size_MHz": 246, "highest_NQR_line_MHz": 141}, "Cr": {"Vzz_1e21_V_per_m2": -7.57, "asymmetry": 0.13, "isotope": "53Cr", "quadrupole_coupling_size_MHz": 27.4, "highest_NQR_line_MHz": 13.8}, "V": {"Vzz_1e21_V_per_m2": 4.44, "asymmetry": 0.95, "Vzz_axis": "at 84° to its shortest bond (to O)", "isotope": "51V", "quadrupole_coupling_size_MHz": 5.58, "highest_NQR_line_MHz": 1.08}, "O1": {"Vzz_1e21_V_per_m2": -2.26, "asymmetry": 0.52, "isotope": "17O", "quadrupole_coupling_size_MHz": 1.4, "highest_NQR_line_MHz": 0.401}, "O2": {"Vzz_1e21_V_per_m2": -1.1, "asymmetry": 0.33, "isotope": "17O", "quadrupole_coupling_size_MHz": 0.68, "highest_NQR_line_MHz": 0.2}, "O3": {"Vzz_1e21_V_per_m2": -1.74, "asymmetry": 0.97, "isotope": "17O", "quadrupole_coupling_size_MHz": 1.07, "highest_NQR_line_MHz": 0.285}, "O4": {"Vzz_1e21_V_per_m2": -4.37, "asymmetry": 0.63, "isotope": "17O", "quadrupole_coupling_size_MHz": 2.71, "highest_NQR_line_MHz": 0.761}, "O5": {"Vzz_1e21_V_per_m2": -4.29, "asymmetry": 0.26, "isotope": "17O", "quadrupole_coupling_size_MHz": 2.65, "highest_NQR_line_MHz": 0.786}, "O6": {"Vzz_1e21_V_per_m2": -2.34, "asymmetry": 0.32, "isotope": "17O", "quadrupole_coupling_size_MHz": 1.45, "highest_NQR_line_MHz": 0.427}}}, "structure": {"cell": {"a": 4.918, "b": 8.698, "c": 9.875, "beta": 91.35}, "sites": [["Gd", "4a", 0, 0.0025, 0], ["Cr", "4a", 0.0032, 0.338, 0.2686], ["V", "4a", 0.0151, 0.3317, 0.7399], ["O", "4a", 0.1413, 0.4955, 0.6521], ["O", "4a", 0.1912, 0.179, 0.155], ["O", "4a", 0.1936, 0.1885, 0.6468], ["O", "4a", 0.3089, 0.3159, 0.8671], ["O", "4a", 0.3287, 0.3104, 0.3609], ["O", "4a", 0.377, 0.0055, 0.8624]], "relaxed_in": "r²SCAN+U (U = 1 eV on Cr and 1 eV on V)", "starting_structure": "a calculated one from the Open Quantum Materials Database"}, "ground_state": {"method": "r²SCAN+U", "program": "dft", "energy_above_hull_meV_per_atom": 139, "magnetic_order": "ferromagnetic"}, "notes_on_the_results": {"notes": ["By Löwdin's projections, V's d orbitals hold 3.12 electrons, and dxy + dx²−y² − (dxz + dyz)/2 − dz² is +0.06, with z along the axis of Vzz. These counts move charge from anions to cations, so they compare only between sites with like neighbours, and to about 0.03 electron. A positive imbalance makes Vzz more positive, but uneven p orbitals, which aren't counted, often outweigh it.", "Where the asymmetry is near 1, Vzz's sign and axis say little.", "The remaining notes are on the crystal's structure and ground state.", "The crystal's relaxation began in space group P-31c with 18 atoms in the primitive cell, and didn't keep that symmetry.", "The electrons with a U may settle in several states, and this is the lowest that a search found in this cell."]}, "run_times": {"this_property": ["r²SCAN+U single point with electric field gradients (18 atoms, 240 k-points, spin-polarised): 2.6 min on 16 vCPUs (Intel Xeon).", "r²SCAN+U single point (18 atoms, 240 k-points, spin-polarised): 3.1 min on 16 vCPUs (Intel Xeon).", "Together these used 92 vCPU-minutes."]}}